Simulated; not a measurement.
{"formula": "TiV2O4", "space_group": "Fd-3m", "property": "surface energy and band edges", "of": {"face": "(1 0 0)", "terminations": ["Ti, with V2O4 at 1.07 Å beneath it as cut", "V2O4, with Ti at 1.07 Å beneath it as cut"]}, "method": {"name": "r²SCAN+U (U = 1.4 eV on Ti and 1 eV on V) on a slab, with HSE06 for the band edges that are marked so", "program": "dft", "known_error": "Magnets with a gap are untested, and on ten faces of other crystals ionisation energies were on average 0.8 eV too low in r²SCAN and 0.4 eV off in HSE06, and up to 1.7 and 1.1 too low. No slab in those tests had a U."}, "notes": ["The slab was started in the crystal's magnetic order, and no other was tried at the face.", "The band edges are the crystal's own, and leave out the face's states in the gap, which either side may hold.", "The moments are sizes, for each element's outermost atoms, however deep those lie. Each is within a sphere whose radius is about 0.4 of its atom's shortest bond, so a change in that bond at the face changes the value by that alone.", "The cut breaks 11.1 V–O (2.13 Å) and 5.5 Ti–O (1.85 Å) bonds per nm², for the two new faces together.", "The slab's two sides differ, so its energy and stress are their means, and any pair of numbers is in the order of the terminations.", "With a U, the d or f electrons at a face may have several states, and no other was sought.", "The slab is bare and stoichiometric. A learned potential (PET-OMat) chose its cut and starting positions, from which r²SCAN+U relaxed it, with its middle held. A reconstruction may have been missed.", "The remaining notes are on the crystal's structure and ground state.", "In our tests on oxides, the gap in r²SCAN with a U missed measured ones by 0.5 eV on average, and was about as often too wide as too narrow.", "r²SCAN+U can choose the wrong magnetic order, or give one to a crystal that really has none."], "caution": "Some of these results are doubtful; see the notes after them.", "values": {"mean_surface_energy_J_per_m2": 1.7, "ionisation_energy_eV": [3.52, 3.67], "electron_affinity_eV": [2.2, 2.35], "ionisation_energy_hse06_eV": [3.84, 4.01], "electron_affinity_hse06_eV": [1.77, 1.94], "empty_surface_states_below_conduction_bottom_eV": 0.69, "mean_tensile_surface_stress_averaged_over_directions_N_per_m": 1.7, "outer_atoms_move_out_from_slab_middle_A": [{"Ti": -0.54}, {"O": -0.1, "V": -0.14}], "moment_within_spheres_of_topmost_atoms_μB": [{"V": 2.13}, {"V": 1.48}], "their_moment_within_spheres_in_the_crystal_μB": [{"V": 2.13}, {"V": 2.13}]}, "structure": {"origin_choice": 2, "cell": {"a": 8.521}, "sites": [["Ti", "8a", 0.125, 0.125, 0.125], ["V", "16d", 0.5, 0.5, 0.5], ["O", "32e", 0.2502, 0.2502, 0.2502]], "relaxed_in": "r²SCAN+U (U = 1.4 eV on Ti and 1 eV on V)", "starting_structure": "a calculated one from the Open Quantum Materials Database", "slab": {"atoms": 84, "thickness_A": 25.7, "surface_cell": {"a": 6.01, "b": 6.01, "gamma": 90.0}}}, "ground_state": {"method": "r²SCAN+U", "program": "dft", "energy_above_hull_meV_per_atom": 0, "magnetic_order": "antiferromagnetic"}, "notes_on_the_results": {"notes": ["Relaxing moves Ti atoms by up to 1.0 Å, so the values are of a face that has rearranged, and may no longer end as it was cut.", "Another cut of this face gives 1.78 J/m².", "The remaining notes are on the crystal's structure and ground state.", "In its magnetic order, a distortion strains the crystal by up to 0.4% and shifts atoms by up to 0.03 Å, which is averaged out in the structure that is given."]}, "run_times": {"this_property": ["The learned potential PET-OMat, first guess at the structure, which DFT may not use (28 atoms): 9 s on 4 vCPUs (AMD EPYC).", "The learned potential PET-OMat, screening and relaxations of candidate slabs, 4 runs: from 3.0 min (at most 96 atoms, 1 face) to 9.2 min (at most 200 atoms, 3 faces) on 16 vCPUs (AMD EPYC), summing to 21 min.", "r²SCAN+U single point, 29 runs (spin-polarised): from 19 s (28 atoms, 100 k-points) to 14 min (140 atoms, 15 k-points, cell with vacuum) on 16 vCPUs (AMD EPYC), summing to 2.3 h.", "r²SCAN+U single point, 3 runs (28 atoms, spin-polarised): from 36 s (48 k-points) to 64 s (40 k-points) on 4 vCPUs (AMD EPYC), summing to 2.4 min.", "r²SCAN+U single point, 4 runs (spin-polarised, cell with vacuum): from 7.3 min (168 atoms, 9 k-points) to 2.2 h (140 atoms, 54 k-points) on 32 vCPUs, summing to 3.2 h.", "r²SCAN+U relaxation in a fixed cell, 9 runs (spin-polarised, cell with vacuum): from 1.7 min (56 atoms, 9 k-points, 6 steps) to 8.2 min (84 atoms, 16 k-points, 7 steps) on 16 vCPUs (AMD EPYC), summing to 40 min.", "r²SCAN+U relaxation in a fixed cell, 5 runs (spin-polarised, cell with vacuum): from 6.5 min (140 atoms, 12 k-points, 3 steps) to 10 min (168 atoms, 6 k-points, 7 steps) on 32 vCPUs (AMD EPYC), summing to 42 min.", "r²SCAN+U single point with band energies (168 atoms, 9 k-points, bands at 14 k-points, spin-polarised, cell with vacuum): 12 min on 32 vCPUs (AMD EPYC).", "r²SCAN+U single point with band energies (28 atoms, 32 k-points, bands at 1 k-point, spin-polarised): 29 s on 4 vCPUs (AMD EPYC).", "r²SCAN+U single point with band energies, 6 runs (spin-polarised, cell with vacuum): from 5.0 min (84 atoms, 16 k-points, bands at 20 k-points) to 21 min (168 atoms, 9 k-points, bands at 14 k-points) on 16 vCPUs (AMD EPYC), summing to 85 min.", "HSE06 single point (28 atoms, 32 k-points, spin-polarised): 75 s on 16 vCPUs (AMD EPYC).", "HSE06 single point, with its SCF unconverged (112 atoms, 4 k-points, spin-polarised, cell with vacuum): 45 min on 32 vCPUs (Intel Xeon).", "HSE06 single point, 5 runs (spin-polarised, cell with vacuum): from 1.8 h (84 atoms, 6 k-points) to 5.8 h (112 atoms, 4 k-points) on 32 vCPUs, summing to 16 h.", "HSE06 single point, 2 runs (56 atoms, spin-polarised, cell with vacuum): 38 min (4 k-points) and 94 min (9 k-points) on 16 vCPUs (AMD EPYC).", "Together these used 770 vCPU-hours.", "These runs were for 7 cuts of its faces together."]}}